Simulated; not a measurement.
{"formula": "C10H10Br2O6", "space_group": "Cc", "property": "spin–orbit splittings at the band edges", "method": {"name": "r²SCAN with spin–orbit coupling", "program": "dft", "known_error": "In our tests on 11 semiconductors with no atom heavier than tellurium, r²SCAN's split-off energies were typically 5% under the measured ones (in Carrier and Wei, arXiv:cond-mat/0403409), while its gaps are usually too narrow, and its spin splittings have had only one test against measurement (Sakano et al., arXiv:1205.3005)."}, "notes": ["The bands, and so the gap, were made self-consistent with spin–orbit coupling, with no atom moved.", "Coordinates of k are in the reciprocal axes of the conventional cell.", "The remaining notes are on the crystal's structure and ground state.", "In a crystal of molecules, the gap in r²SCAN+rVV10 was typically 35 to 45% narrower than by G₀W₀ in our tests."], "values": {"r²SCAN_gap_without_the_coupling_eV": 2.8, "r²SCAN_gap_with_the_coupling_eV": 2.8, "valence_top_at": "zone-boundary point k = (1, 0, 0)", "conduction_bottom_at": "Γ", "valence_spin_splitting_meV": 0, "valence_spin_splitting_coefficient_α_eV_Å": "under 0.05", "conduction_spin_splitting_meV": 0, "conduction_spin_splitting_coefficient_α_eV_Å": "under 0.05"}, "structure": {"cell": {"a": 16.259, "b": 6.192, "c": 13.27, "beta": 115.12}, "sites": [["C", "4a", 0, 0.0171, 0], ["C", "4a", 0.0267, 0.123, 0.4248], ["C", "4a", 0.0811, 0.1376, 0.0858], ["C", "4a", 0.1024, 0.2824, 0.4927], ["C", "4a", 0.1417, 0.3768, 0.417], ["C", "4a", 0.1674, 0.0172, 0.1328], ["C", "4a", 0.1682, 0.3121, 0.8356], ["C", "4a", 0.1759, 0.1753, 0.5902], ["C", "4a", 0.3583, 0.1173, 0.0632], ["C", "4a", 0.4576, 0.3928, 0.0662], ["H", "4a", 0.0498, 0.0184, 0.3758], ["H", "4a", 0.0742, 0.4153, 0.5227], ["H", "4a", 0.1307, 0.372, 0.7512], ["H", "4a", 0.1587, 0.1395, 0.8402], ["H", "4a", 0.2095, 0.2183, 0.2515], ["H", "4a", 0.2399, 0.3523, 0.8654], ["H", "4a", 0.3086, 0.0153, 0.0002], ["H", "4a", 0.3271, 0.2205, 0.1037], ["H", "4a", 0.4116, 0.0195, 0.125], ["H", "4a", 0.4676, 0.2873, 0.8675], ["O", "4a", 0.0765, 0.3152, 0.1221], ["O", "4a", 0.132, 0.4108, 0.9072], ["O", "4a", 0.1776, 0.2667, 0.3714], ["O", "4a", 0.235, 0.1059, 0.221], ["O", "4a", 0.3975, 0.2481, 0.0041], ["O", "4a", 0.4788, 0.424, 0.1641], ["Br", "4a", 0.2849, 0.3329, 0.661], ["Br", "4a", 0.4084, 0.2756, 0.4057]], "relaxed_in": "r²SCAN+rVV10", "starting_structure": "a measured one from the Crystallography Open Database"}, "ground_state": {"method": "r²SCAN+rVV10", "program": "dft", "energy_above_hull_meV_per_atom": 264, "magnetic_order": "none"}, "notes_on_the_results": {"notes": ["Without the coupling, neither edge is a threefold level that lies clear of the other bands, so no split-off energy is given.", "Spins at the valence edge: the band's two branches lie within 1 meV of each other. Near the zone-boundary point k = (1, 0, 0) they have no splitting that is linear in k, or one with a coefficient under 0.05 eV Å. The fit gives about 0.031, which is too small to be resolved here.", "Spins at the conduction edge: the band's two branches lie within 1 meV of each other. Near Γ they have no splitting that is linear in k, or one with a coefficient under 0.05 eV Å. The fit gives about 0.012, which is too small to be resolved here.", "The remaining notes are on the crystal's structure and ground state.", "Its volume ends 6% smaller than in the measured structure from which it began. The calculation leaves out thermal and zero-point expansion."]}, "run_times": {"this_property": ["r²SCAN single point, 2 runs (56 atoms): 16 s (24 k-points) and 28 s (72 k-points) on 16 vCPUs (Intel Xeon).", "r²SCAN single point with band energies, 2 runs (56 atoms, 24 k-points): 29 s (bands at 31 k-points) and 39 s (bands at 61 k-points) on 16 vCPUs (Intel Xeon).", "r²SCAN+SOC single point with band energies (56 atoms, 24 k-points, with a search for the band edges over many further k-points): 3.8 min on 16 vCPUs (Intel Xeon).", "Together these used 90 vCPU-minutes."]}}